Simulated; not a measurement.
{"title": "SiH₂Cl₂(g) → SiHCl₂* + H*, at the two atoms of one dimer (bare Si and bare C) on Si(001)-2×1", "sort": "dissociative adsorption", "process": "epitaxy on Si from the vapour, or its doping, pretreatment or contamination", "equation": "SiH₂Cl₂(g) → SiHCl₂* + H*", "surface": "Si(001)-2×1: rows of dimers, eight to a cell. It is clean. The site is the two atoms of one dimer (Si and C), which are bare. In the equation, * marks a group on the surface.", "molecules": ["dichlorosilane"], "series": [{"series": "dissociative adsorption, as the site's atoms change (reaction: SiH₂Cl₂(g) → SiHCl₂* + H*; crystal: Si; face: (001)-2×1; cover of the other sites: none; site: the two atoms of one dimer)", "what_changes": "the site's atoms", "here": "at the two atoms of one dimer (bare Si and bare C)"}, {"series": "dissociative adsorption, as the reaction changes (crystal: Si; face: (001)-2×1; cover of the other sites: none; at the two atoms of one dimer (bare Si and bare C))", "what_changes": "the reaction", "here": "SiH₂Cl₂(g) → SiHCl₂* + H*"}], "method": {"slab": "The slab has 7 atomic layers, and was built at the bulk's r²SCAN+rVV10 lattice constants. Its lowest two layers are held, as is the underside's ending of H. The top's reconstruction and cover were chosen, and weren't tested against others. For this record DFT relaxed all but the 64 held atoms of the slab's 144 (Si₁₁₁CH₃₂), in a periodic cell of 15.37 by 15.37 Å at 90° (2.36 nm²) that is 25 Å high.", "dft": "Plane-wave PAW DFT in our DFT code, with a cutoff of 510 eV (around which the plane waves fade out), the single k-point (0.25, 0.25), Gaussian smearing of 0.02 eV and a dipole correction. Each gas is one molecule in a box, at the same cutoff. Structures were converged on r²SCAN+rVV10's own forces, to 0.03 eV/Å unless a doubt says otherwise, by our optimiser, in which a learned potential only chooses the next point. Each energy is then a single point with a search for lower electronic states, magnetic ones included. The values in HSE06-D3(BJ), rev-vdW-DF2 and RPBE are such single points on r²SCAN+rVV10's structures, and not those methods' own minima or saddles. RPBE has no dispersion term, so can put a state that dispersion binds, as it does a large adsorbed molecule, far too high.", "search": "Paths were searched with the potential PET-MAD (PET-MAD-S 1.6, learned from r²SCAN without spin), with D3(BJ) added. From 2 choices of reacting atoms it relaxed 294 poses with the bonds half made, tried to climb from 17 of them to saddles, and drove the bonds from 46 other starts, and found 26 paths, repeats included. The choices were of these sorts: SiHCl₂ goes to the Si atom and H to the C atom; SiHCl₂ goes to the C atom and H to the Si atom. Some of those tries were on this slab with its other bare atoms of group IV capped by H, since the potential can let them catch the fragments. A saddle from there was only a first guess on the bare slab. 4 of the lowest paths were then tried in DFT. The record gives one that runs downhill from the gas if there is one, and otherwise the lowest, preferring those without side reactions. Each saddle has a negative curvature in DFT, and was followed down on both sides. A lower path, or another reaction altogether, may exist. Any barrier between the gas and the path's start wasn't searched for in DFT.", "zero_point_terms": "They are harmonic, from the vibrations of 11 atoms at and around the reacting bonds, with all the others held. Each is for r²SCAN+rVV10's own states, and needn't suit a method whose value is between others.", "warnings": "The optimiser's points go through the program's interface for dynamics, which can warn of a trajectory's energy whenever the search jumps to an unrelated structure. A real change of electronic state at a given structure shows against its single point, and is then listed as a doubt."}, "known_errors": ["This sort of step missed our check against measurements. Against 3 measured activation energies of hydrides' and HCl's sticking on Si(001) and Ge(001), with zero-point terms added and the lowest of our mechanisms for each, r²SCAN+rVV10 was off by 0.33 eV on average (98% of their mean size), and too low in each. On the same structures the error was 0.26 eV (77%) in HSE06-D3(BJ), 0.21 eV (62%) in rev-vdW-DF2, 0.19 eV (57%) in RPBE. An apparent activation energy of sticking is only a rough measure of the saddle's energy from the gas.", "In 94 random steps of this kind, a second search with two to four times the tries found a path more than 0.1 eV lower, or one with no barrier, in 6, where barriers averaged 1.0 eV. Six slower ones hadn't ended, and neither search can find a mechanism that wasn't among its routes.", "On our structures, mostly of non-metals, VASP's single points repeated 133 of r²SCAN+rVV10's barriers to 0.008 eV on average (1% of their mean size), and 159 reaction energies to 0.012 eV (1%). A finer k-mesh moved such values by under 0.01 eV on average (under 1%), and by 0.17 eV at most.", "Energies are electronic ones, extrapolated to no smearing, with no zero-point, thermal or entropy terms and no spin–orbit coupling. They hold for this slab and coverage, and the slab's size wasn't varied for this case."], "doubts": ["Some of these results are doubtful; see the notes after them."], "reacting_bonds": {"site_and_mechanism": "SiHCl₂ goes to the C atom and H to the Si atom", "bonds_to_form": ["Si145–C12", "H148–Si11"], "bonds_to_break": ["Si145–H148"]}, "outcome": "One saddle was found on the path.", "values": [{"quantity": "barrier", "definition": "The energy of the saddle less that of the adsorbed complex. The path itself starts 0.17 eV above the latter, and no barrier between those two was calculated.", "eV": {"r²SCAN+rVV10": 0.23, "HSE06-D3(BJ)": 0.2, "rev-vdW-DF2": 0.3, "RPBE": 0.06}, "agreement": "The slab's 3 methods with dispersion span 0.10 eV, or 43% of r²SCAN+rVV10's value.", "zero_point_term_to_add_eV": {"r²SCAN+rVV10": -0.02}}, {"quantity": "saddle's energy from the gas", "definition": "The energy of the saddle less that of the reactants apart. It's negative where the saddle lies below the gas's level.", "eV": {"r²SCAN+rVV10": -0.28, "HSE06-D3(BJ)": -0.5, "rev-vdW-DF2": -0.22, "RPBE": 0.37}, "agreement": "The slab's 3 methods with dispersion agree on the sign, and span 0.28 eV, or 100% of r²SCAN+rVV10's value. RPBE, without dispersion, has the opposite sign to r²SCAN+rVV10.", "zero_point_term_to_add_eV": {"r²SCAN+rVV10": 0.0}}, {"quantity": "reverse barrier", "definition": "The energy of the saddle less that of the path's end.", "eV": {"r²SCAN+rVV10": 2.31, "HSE06-D3(BJ)": 2.35, "rev-vdW-DF2": 2.21, "RPBE": 1.98}, "agreement": "The slab's 3 methods with dispersion span 0.14 eV, or 6% of r²SCAN+rVV10's value.", "zero_point_term_to_add_eV": {"r²SCAN+rVV10": -0.04}}, {"quantity": "largest rise", "definition": "Each method's own largest rise from one state to a later one, between the reactants and the products, among the states that it calculated. In r²SCAN+rVV10 it's from the adsorbed complex to the saddle.", "eV": {"r²SCAN+rVV10": 0.23, "HSE06-D3(BJ)": 0.2, "rev-vdW-DF2": 0.3, "RPBE": 0.37}, "agreement": "The slab's 3 methods with dispersion span 0.10 eV, or 43% of r²SCAN+rVV10's value.", "zero_point_term_to_add_eV": {"r²SCAN+rVV10": -0.02}}, {"quantity": "adsorption energy", "definition": "The energy of the adsorbed complex less that of the reactants apart. It's negative where the gas binds, before it reacts. Only places near the reacting sites were searched.", "eV": {"r²SCAN+rVV10": -0.51, "HSE06-D3(BJ)": -0.7, "rev-vdW-DF2": -0.52, "RPBE": 0.31}, "agreement": "The slab's 3 methods with dispersion agree on the sign, and span 0.19 eV, or 37% of r²SCAN+rVV10's value. RPBE, without dispersion, has the opposite sign to r²SCAN+rVV10.", "zero_point_term_to_add_eV": {"r²SCAN+rVV10": 0.01}}, {"quantity": "reaction energy", "definition": "The energy of the path's end less that of the reactants apart. It's negative where the step releases energy. The product is the minimum in which this path ends, and may not be the lowest.", "eV": {"r²SCAN+rVV10": -2.59, "HSE06-D3(BJ)": -2.85, "rev-vdW-DF2": -2.43, "RPBE": -1.61}, "agreement": "The slab's 3 methods with dispersion agree on the sign, and span 0.42 eV, or 16% of r²SCAN+rVV10's value. RPBE, without dispersion, has the same sign as r²SCAN+rVV10.", "zero_point_term_to_add_eV": {"r²SCAN+rVV10": 0.03}}, {"quantity": "reaction energy to the lowest product found", "definition": "The same equation's energy, to the lowest product of a separate search over sites and conformers, which a learned potential proposed and DFT relaxed. No path to that product was calculated. This case's series take this value. Its route or site, before it relaxed: SiHCl₂ goes to the C atom and H to the Si atom. In it Si11 is bonded to H148, C12, Si23 and Si27; C12 is bonded to Si145, Si24, Si28 and Si11; Si145 is bonded to H149, C12, Cl146 and Cl147; H148 is bonded to Si11.", "eV": {"r²SCAN+rVV10": -2.68, "HSE06-D3(BJ)": -2.94, "rev-vdW-DF2": -2.5, "RPBE": -1.6}, "agreement": "The slab's 3 methods with dispersion agree on the sign, and span 0.44 eV, or 16% of r²SCAN+rVV10's value. RPBE, without dispersion, has the same sign as r²SCAN+rVV10."}], "rate_constants": {"about": "log₁₀ of rates in s⁻¹ over one saddle at one site, by harmonic transition-state theory. Each takes its method's energies, and r²SCAN+rVV10's quantum vibrations of the atoms that the zero-point terms cover, with those under 50 cm⁻¹ raised to that. The spread is that of the methods with dispersion. It isn't the whole error, since tunnelling, other paths, anharmonic motion and the other atoms' entropy are left out. None is given where a barrier is too low for the theory, or from a molecule that the method binds by under 3kT. They haven't been checked against measurements, and aren't rates of growth or etching.", "tables": [{"of": "From the gas over the saddle. It's for a free site and an ideal gas at 1 Torr, and holds while adsorbed molecules mostly desorb again. None is given where they would mostly fill the site.", "rates": [{"celsius": 400, "log10_per_second": {"r²SCAN+rVV10": 2.8, "HSE06-D3(BJ)": 4.4, "rev-vdW-DF2": 2.3, "RPBE": -2.1}, "spread_in_decades": 2.1}, {"celsius": 600, "log10_per_second": {"r²SCAN+rVV10": 2.5, "HSE06-D3(BJ)": 3.8, "rev-vdW-DF2": 2.1, "RPBE": -1.3}, "spread_in_decades": 1.7}, {"celsius": 800, "log10_per_second": {"r²SCAN+rVV10": 2.4, "HSE06-D3(BJ)": 3.4, "rev-vdW-DF2": 2.1, "RPBE": -0.7}, "spread_in_decades": 1.3}, {"celsius": 1000, "log10_per_second": {"r²SCAN+rVV10": 2.3, "HSE06-D3(BJ)": 3.1, "rev-vdW-DF2": 2.0, "RPBE": -0.3}, "spread_in_decades": 1.1}]}, {"of": "From the adsorbed complex over the saddle. The molecule can desorb instead, so this doesn't rank gases by how readily they react.", "rates": [{"celsius": 400, "log10_per_second": {"r²SCAN+rVV10": 10.1, "HSE06-D3(BJ)": 10.3, "rev-vdW-DF2": 9.6, "RPBE": null}, "spread_in_decades": 0.7}, {"celsius": 600, "log10_per_second": {"r²SCAN+rVV10": 10.5, "HSE06-D3(BJ)": 10.6, "rev-vdW-DF2": 10.1, "RPBE": null}, "spread_in_decades": 0.5}, {"celsius": 800, "log10_per_second": {"r²SCAN+rVV10": 10.7, "HSE06-D3(BJ)": 10.8, "rev-vdW-DF2": 10.4, "RPBE": null}, "spread_in_decades": 0.4}, {"celsius": 1000, "log10_per_second": {"r²SCAN+rVV10": 10.9, "HSE06-D3(BJ)": 11.0, "rev-vdW-DF2": 10.6, "RPBE": null}, "spread_in_decades": 0.4}]}, {"of": "Backwards from the path's end over the saddle.", "rates": [{"celsius": 400, "log10_per_second": {"r²SCAN+rVV10": -4.0, "HSE06-D3(BJ)": -4.3, "rev-vdW-DF2": -3.3, "RPBE": -1.6}, "spread_in_decades": 1.0}, {"celsius": 600, "log10_per_second": {"r²SCAN+rVV10": -0.1, "HSE06-D3(BJ)": -0.3, "rev-vdW-DF2": 0.5, "RPBE": 1.8}, "spread_in_decades": 0.8}, {"celsius": 800, "log10_per_second": {"r²SCAN+rVV10": 2.4, "HSE06-D3(BJ)": 2.2, "rev-vdW-DF2": 2.9, "RPBE": 3.9}, "spread_in_decades": 0.7}, {"celsius": 1000, "log10_per_second": {"r²SCAN+rVV10": 4.1, "HSE06-D3(BJ)": 3.9, "rev-vdW-DF2": 4.5, "RPBE": 5.4}, "spread_in_decades": 0.6}]}]}, "notes": ["HSE06-D3(BJ)'s values are less sure, since the program warned of the surface before the step, the saddle, the path's end and the adsorbed complex (dispersion reference change)."], "states": {"about": "All of these are r²SCAN+rVV10's, unless a key names another method. An atom's number is its place in the cell, and a bonded neighbour is any atom within about 1.3 times the sum of the covalent radii, which at a saddle can be a mere contact. Energies count from the surface before the step, with any arriving gas far away. An imaginary wavenumber is from DFT's curvature along a direction that the optimiser's model gave, so its size is a lower limit. Stiff vibrations are the harmonic ones above 1300 cm⁻¹, of the atoms around the reacting bonds alone. Bader's charges are left out where their basins were doubtful, and on a slab with covalent bonds between like atoms, where their signs can mislead. Löwdin's are on another scale, and are too positive by the electrons that their orbitals miss, as their mean shows. A slab's gap and edges are those of the whole thin slab at its k-points, surface states and underside included, so they aren't the material's own. Those points omit Γ, so they can overstate even the slab's gap, and serve only to compare states. Where a molecule has no bound empty level, its LUMO is a state of its box. The dipole is the whole cell's, and is positive where its positive end is on top.", "in_order": [{"state": "the surface before the step", "is": "a minimum", "bonded_neighbours_Å": {"Si11": "C12 1.80, Si27 2.35, Si23 2.35", "C12": "Si11 1.80, Si24 1.87, Si28 1.87"}, "loewdin_charges_e": {"Si11": 0.49, "C12": -0.85, "mean of all atoms": 0.04}, "gap_eV": {"r²SCAN+rVV10": 0.55, "HSE06-D3(BJ)": 0.94}, "band_edges_from_the_vacuum_eV": {"r²SCAN+rVV10": {"highest_filled": -5.27, "lowest_empty": -4.72}, "HSE06-D3(BJ)": {"highest_filled": -5.44, "lowest_empty": -4.5}}, "dipole_e_Å": -0.26}, {"state": "the arriving gas", "is": "a molecule of SiH₂Cl₂", "lengths_Å": {"Si145–H148": 1.47}, "stiff_vibrations_per_cm": [2268, 2280], "bonded_neighbours_Å": {"Si145": "H148 1.47, H149 1.47, Cl146 2.04, Cl147 2.04", "H148": "Si145 1.47"}, "loewdin_charges_e": {"Si145": 0.97, "H148": -0.08, "mean of all atoms": 0.07}, "homo_lumo_gap_eV": {"r²SCAN+rVV10": 7.38, "HSE06-D3(BJ)": 8.03}}, {"state": "the adsorbed complex", "is": "a minimum off the path, the lowest that was found with the gas whole, which may lie at another site", "energy_eV": -0.51, "lengths_Å": {"Si145–H148": 1.47, "Cl146–Si9": 2.75, "Si145–Si9": 3.68}, "stiff_vibrations_per_cm": [2274, 2300], "bonded_neighbours_Å": {"Si9": "Si21 2.35, Si25 2.35, Si10 2.37", "Si145": "H149 1.47, H148 1.47, Cl147 2.03, Cl146 2.08", "Cl146": "Si145 2.08", "H148": "Si145 1.47"}, "loewdin_charges_e": {"Si9": 0.25, "Si145": 0.93, "Cl146": -0.14, "H148": -0.05, "mean of all atoms": 0.04}, "gap_eV": {"r²SCAN+rVV10": 0.58, "HSE06-D3(BJ)": 0.96}, "dipole_e_Å": -0.05}, {"state": "the path's start", "is": "a minimum", "energy_eV": -0.34, "lengths_Å": {"Si145–C12": 3.34, "H148–Si11": 1.98, "Si145–H148": 1.52}}, {"state": "the saddle", "is": "a saddle", "energy_eV": -0.28, "lengths_Å": {"Si145–C12": 2.76, "H148–Si11": 1.78, "Si145–H148": 1.56}, "angles_deg": {"H148–Si145–C12": 72, "Si145–H148–Si11": 116}, "imaginary_wavenumber_per_cm": 111, "stiff_vibrations_per_cm": [1696, 2286], "bonded_neighbours_Å": {"Si11": "H148 1.78, C12 1.85, Si23 2.37, Si27 2.37, Si145 2.84", "C12": "Si11 1.85, Si28 1.87, Si24 1.87", "Si145": "H149 1.46, H148 1.56, Cl147 2.03, Cl146 2.06, Si11 2.84", "H148": "Si145 1.56, Si11 1.78"}, "loewdin_charges_e": {"Si11": 0.54, "C12": -0.94, "Si145": 1.0, "H148": -0.09, "mean of all atoms": 0.04}, "gap_eV": {"r²SCAN+rVV10": 0.59, "HSE06-D3(BJ)": 0.97}, "dipole_e_Å": -0.29}, {"state": "the path's end", "is": "a minimum", "energy_eV": -2.59, "lengths_Å": {"Si145–C12": 1.85, "H148–Si11": 1.49, "Si145–H148": 3.11}, "stiff_vibrations_per_cm": [2171, 2216], "bonded_neighbours_Å": {"Si11": "H148 1.49, C12 2.00, Si27 2.39, Si23 2.39", "C12": "Si145 1.85, Si28 1.97, Si24 1.97, Si11 2.00", "Si145": "H149 1.48, C12 1.85, Cl147 2.05, Cl146 2.05", "H148": "Si11 1.49"}, "loewdin_charges_e": {"Si11": 0.41, "C12": -0.89, "Si145": 1.03, "H148": -0.05, "mean of all atoms": 0.04}, "gap_eV": {"r²SCAN+rVV10": 0.62, "HSE06-D3(BJ)": 0.99}, "dipole_e_Å": -0.37}]}, "structures": {"about": "Positions in Å of the reacting groups and the atoms that hold them, with the vacuum along +z. The slab is periodic in its plane, so two bonded atoms may be printed a cell apart. The minima and saddles are r²SCAN+rVV10's.", "the path's start": "Si11 8.87 7.68 14.44; C12 10.69 7.69 14.37; Si23 7.86 5.64 13.80; Si24 11.35 6.05 13.78; Si27 7.86 9.72 13.78; Si28 11.35 9.32 13.77; Si145 9.53 7.98 17.50; Cl146 8.47 8.49 19.15; Cl147 10.48 6.22 17.78; H148 8.50 7.77 16.39; H149 10.47 9.05 17.13", "the saddle": "Si11 8.87 7.68 14.48; C12 10.71 7.69 14.45; Si23 7.86 5.65 13.79; Si24 11.35 6.06 13.78; Si27 7.86 9.72 13.78; Si28 11.36 9.30 13.77; Si145 9.94 7.96 17.09; Cl146 8.93 8.41 18.82; Cl147 10.96 6.24 17.46; H148 8.66 7.69 16.24; H149 10.72 9.16 16.76", "the path's end": "Si11 8.79 7.69 14.84; C12 10.78 7.69 14.61; Si23 7.88 5.74 13.80; Si24 11.32 6.03 13.69; Si27 7.88 9.64 13.80; Si28 11.32 9.34 13.69; Si145 11.66 7.69 16.24; Cl146 11.22 9.34 17.37; Cl147 11.21 6.03 17.37; H148 8.55 7.69 16.31; H149 13.13 7.68 16.04"}, "notes_on_the_results": {"doubts": ["The program warned of the lowest product in HSE06-D3(BJ) (dispersion reference change)."]}, "run_times": ["relaxations with the learned potential PET-MAD and D3(BJ) (144 atoms): 65 s on 8 vCPUs (AMD EPYC).", "r²SCAN+rVV10 relaxation in our DFT code, with the learned potential PET-MAD choosing the steps, 13 runs (144 to 149 atoms): 66 to 416 s each on 16 vCPUs (AMD EPYC, Intel Xeon).", "r²SCAN+rVV10 single point in our DFT code, with a search for lower electronic states, 16 runs (144 to 149 atoms): 141 to 356 s each on 16 vCPUs (AMD EPYC, AMD EPYC 9755, Intel Xeon).", "search for the step's paths with the learned potential PET-MAD and D3(BJ), 3 runs (149 to 163 atoms): 2,128 to 9,463 s each on 16 vCPUs (AMD EPYC, Intel Xeon).", "r²SCAN+rVV10 relaxation of a molecule in our DFT code, with the learned potential PET-MAD choosing the steps (5 atoms): 17 s on 8 vCPUs (AMD EPYC).", "r²SCAN+rVV10 single point of a molecule in our DFT code, with a search for lower electronic states (5 atoms): 21 s on 8 vCPUs (AMD EPYC).", "r²SCAN+rVV10 search for saddles and their ends in our DFT code, with the learned potential PET-MAD choosing the steps (149 atoms): 1,366 s on 16 vCPUs (AMD EPYC).", "search for the lowest product with the learned potential PET-MAD and D3(BJ) (149 atoms): 253 s on 16 vCPUs (Intel Xeon).", "rev-vdW-DF2 single point in our DFT code, with a search for lower electronic states, 2 runs (144 to 149 atoms): 71 to 104 s each on 16 vCPUs (AMD EPYC).", "RPBE single point in our DFT code, with a search for lower electronic states, 2 runs (144 to 149 atoms): 58 to 79 s each on 16 vCPUs (AMD EPYC).", "HSE06-D3(BJ) single point in our DFT code, with a search for lower electronic states (149 atoms): 27 s on one H100.", "rev-vdW-DF2 single point of a molecule in our DFT code, with a search for lower electronic states (5 atoms): 11 s on 8 vCPUs (AMD EPYC).", "RPBE single point of a molecule in our DFT code, with a search for lower electronic states (5 atoms): 7 s on 8 vCPUs (AMD EPYC).", "HSE06-D3(BJ) single point of a molecule in our DFT code, with a search for lower electronic states (5 atoms): 16 s on 8 vCPUs (AMD EPYC).", "HSE06-D3(BJ) single point in our DFT code, with a search for lower electronic states (144 atoms): 20 s on one H200.", "rev-vdW-DF2 single points on 3 structures in our DFT code, with a search for lower electronic states (149 atoms): 279 s on 16 vCPUs (Intel Xeon).", "RPBE single points on 3 structures in our DFT code, with a search for lower electronic states (149 atoms): 309 s on 16 vCPUs (Intel Xeon).", "HSE06-D3(BJ) single points on 3 structures in our DFT code, with a search for lower electronic states (149 atoms): 66 s on one H200.", "r²SCAN+rVV10 force constants by finite differences in our DFT code, 4 runs (144 to 149 atoms): 533 to 1,112 s each on 16 vCPUs (AMD EPYC, Intel Xeon).", "r²SCAN+rVV10 force constants by finite differences in our DFT code (5 atoms): 58 s on 8 vCPUs (AMD EPYC)."]}